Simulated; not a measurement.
{"formula": "ZnCoFe4O8", "space_group": "F-43m", "property": "quasiparticle band gap", "method": {"name": "G₀W₀ from HSE06, without phonons or spin–orbit coupling, but for the values that name the coupling", "program": "VASP 6.6.1", "known_error": "In our tests on 15 magnetic insulators of 3d metals, G₀W₀ from HSE06 was within 0.45 eV of the measured gap, mostly an optical one, in five of divalent manganese, and 0.8 to 1.8 eV too wide in the others, but in one more, which r²SCAN leaves nearly without a gap, it was 1.1 eV too narrow."}, "notes": ["The least direct gap is taken within one spin.", "Excitations within a partly filled d shell can absorb light far below this gap.", "VASP gives the quasiparticle levels, in the ground state's magnetic order, and our own scripts extrapolate them in k-points and basis and interpolate them between k-points.", "The remaining notes are on the crystal's structure and ground state.", "r²SCAN+U can choose the wrong magnetic order, or give one to a crystal that really has none."], "caution": "The crystal's structure or ground state is in some doubt; see the notes after the results.", "structure": {"cell": {"a": 8.453}, "sites": [["Zn", "4a", 0, 0, 0], ["Co", "4c", 0.25, 0.25, 0.25], ["Fe", "16e", 0.6248, 0.6248, 0.6248], ["O", "16e", 0.3848, 0.3848, 0.3848], ["O", "16e", 0.8652, 0.8652, 0.8652]], "relaxed_in": "r²SCAN+U (U = 2.3 eV on Co and 2.5 eV on Fe)", "starting_structure": "a calculated one from the Materials Project"}, "values": {"band_gap_eV": 2.58, "gap_type": "between opposite spins", "valence_top_at": "X", "conduction_bottom_at": "Γ", "least_direct_gap_eV": 3.61, "least_direct_gap_at": "Γ", "numerical_error_eV": 0.13, "band_gap_with_spin_orbit_eV": 2.58, "band_gap_in_HSE06_eV": 1.88, "distance_between_the_two_spins'_valence_tops_eV": 1.03, "distance_between_the_two_spins'_conduction_bottoms_eV": 1.81, "quasiparticle_weight_at_valence_top": 0.75, "quasiparticle_weight_at_conduction_bottom": 0.74}, "measured": ["Measured on ZnFe4CoO8 (alloy, Fd-3m): band gap 1.31 eV (diffuse reflectance)."], "ground_state": {"method": "r²SCAN+U", "program": "our DFT code", "energy_above_hull_meV_per_atom": 6, "band_gap_eV": 1.14, "magnetic_order": "ferrimagnetic"}, "notes_on_the_results": {"notes": ["The d orbitals of Co and Fe are filled as in the ground state, but neither HSE06 nor G₀W₀ has a U.", "The valence top is in the majority spin, and the conduction bottom in the other.", "In r²SCAN+U the valence-band top lies elsewhere, at Γ.", "The valence top of the majority spin lies 1.03 eV above the other spin's, and the conduction bottom of the minority spin lies 1.81 eV below the other spin's. The two bottoms lie 1.99 eV apart in r²SCAN+U and 2.26 eV apart in HSE06.", "By their charge within the atoms' spheres, the states at the top are 43% Co d, 39% O p and 10% Fe d, and those at the bottom 80% Fe d. Those at the other spin's bottom are 22% O s. At the other spin's bottom, most of the charge lies between the spheres. In these runs HSE06's own gap is 1.88 eV. The electrons' permittivity ε∞, in the RPA on HSE06's orbitals, is 4.2 on the finest mesh, and 4.4 on the one before. The quasiparticles' weights Z are 0.75 at the top and 0.74 at the bottom.", "Convergence: meshes of 4 and 32 k-points, with the screening and the empty bands cut off at 100 eV, put the two edge states 2.75 eV apart. Extrapolating the mesh changes that by 0.00 eV, and extrapolating the basis by −0.18 eV. These steps are numerical, and only their sum is G₀W₀'s gap. The basis's effect was found by G₀W₀ from r²SCAN+U on a coarse mesh, with cutoffs of up to 370 eV, and carried to these states by a fit on their orbitals. The gap's numerical error is about ±0.13 eV, mostly from the basis. The error of the conduction bottoms' distance is about ±0.12 eV.", "With spin–orbit coupling and the spins along c, the gap is 2.58 eV and the two spins' conduction bottoms lie 1.81 eV apart. The shifts are those of like states in self-consistent r²SCAN+U, at the edges' k-points and others near them in energy. That run has a U of 4 eV, starts from the collinear filling of the d orbitals, and tries no other.", "The remaining notes are on the crystal's structure and ground state.", "Learned potentials relaxed some other structures of this formula and put them higher, and DFT didn't calculate them, so one may still be lower."]}, "run_times": {"this_property": ["Our DFT code, r²SCAN+U single point with band energies (14 atoms, 7×7×7 k-mesh, bands at 2 k-points, spin-polarised): 11 s on 4 vCPUs (AMD EPYC)."]}}